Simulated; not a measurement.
{"formula": "Ba2ZrO4", "space_group": "Pbam", "property": "orbital make-up of the electronic states", "method": {"name": "r²SCAN, with Löwdin's projections of the states", "program": "our DFT code", "known_error": "In our tests on 61 crystals, our DFT code and VASP agreed within 0.05 eV on a centre and 1 point on a share nine times in ten, but another choice of orbitals often changes a share by 10 to 60% of itself, and typically moves a centre by 0.1 eV, or by 0.3 for an early metal's d and 0.7 for a metal's p."}, "notes": ["Our DFT code projects the states on free atoms' orbitals, made orthogonal by Löwdin's method, and our own script averages over energy, so counts and shares are approximate.", "A shell's centre is the mean energy of the middle 80% of its filled states, over all its element's atoms, and its marks are the means around their 10% and 90% points. Its count includes its share of the bonds, so a formally empty shell has one too.", "What a shell has below the lowest energy that is counted, as in the 2s bands of N, O and F, is left out, so its count can be short.", "Energies are from the valence-band top, and states are counted down to −12 eV, or −17 for Ba 5p. A shell may have gaps between its marks, so its centre is a mean and needn't be a level. Weight in a distant band can pull a mark far out, and the centre too.", "The shares of the highest filled and the lowest empty state are means over any states that are degenerate with them. Those within 0.3 eV can differ, since a flatter band nearby can outweigh that state.", "The rest of the states lies in shells that aren't named, such as most elements' outer s, or in no orbital, as between the atoms. Most metals' empty p shells aren't projected on, so their neighbours' counts and shares take in part of that weight.", "The empty d shell of Ba is projected on for the shares, and not for the counts.", "The d shell of Ba is wide enough to take in part of the neighbours' states, so its weight in the filled states can be too high.", "These states are calculated without spin–orbit coupling, which would split Ba 5p.", "The remaining notes are on the crystal's structure and ground state.", "The gap in r²SCAN is typically 20 to 30% too narrow, by our tests."], "structure": {"cell": {"a": 6.436, "b": 10.703, "c": 3.453}, "sites": [["Ba", "4g", 0.0628, 0.3228, 0], ["Zr", "2b", 0, 0, 0.5], ["O", "4g", 0.1985, 0.0474, 0], ["O", "4h", 0.1279, 0.8227, 0.5]], "relaxed_in": "r²SCAN", "starting_structure": "a guess, made by putting other elements into a known structure and scaling its cell"}, "values": {"filled_shells": {"Ba 5p": {"electrons_per_atom": 5.9, "centre_eV": -10.53, "lower_mark_eV": -11.3, "upper_mark_eV": -9.2}, "Zr 4d": {"electrons_per_atom": 1.8, "centre_eV": -2.28, "lower_mark_eV": -2.9, "upper_mark_eV": -1.3}, "O 2p": {"electrons_per_atom": 5.2, "centre_eV": -1.37, "lower_mark_eV": -2.6, "upper_mark_eV": -0.3}}, "shares_within_0.3_eV_of_the_valence_band_top_percent": {"O 2p": 91, "Ba 5d": 3, "Zr 4d": 1, "the rest": 5}, "shares_within_0.3_eV_of_the_conduction_band_bottom_percent": {"Ba 5d": 49, "Zr 4d": 22, "O 2p": 8, "the rest": 21}, "shares_of_the_highest_filled_state_percent": {"O 2p": 90, "Ba 5d": 2, "Zr 4d": 1, "the rest": 8}, "shares_of_the_lowest_empty_state_percent": {"Ba 5d": 50, "Zr 4d": 20, "O 2p": 7, "the rest": 23}}, "ground_state": {"method": "r²SCAN", "program": "our DFT code", "energy_above_hull_meV_per_atom": 120, "magnetic_order": "none"}, "notes_on_the_results": {"notes": ["The highest energy at which Ba 5p holds most of the states is −9.72 eV, and the next band begins 6.65 eV above that.", "The remaining notes are on the crystal's structure and ground state.", "The crystal lies 120 meV per atom above another structure of this formula, a measured one (COD 1534861) in space group I4/mmm."]}, "run_times": {"this_property": ["Our DFT code, r²SCAN single point with density of states, 2 runs (14 atoms, 84 k-points, 864-point k-mesh for the density of states): 16 to 20 s each on 16 vCPUs (AMD EPYC).", "Of these, the runs added for the analysis of the shells (methods run: r²SCAN) used 5.3 vCPU-minutes.", "Of these, the runs added for the analysis of the band edges (methods run: r²SCAN) used 4.3 vCPU-minutes.", "A calculation may also rest on runs that weren't added for it."]}}